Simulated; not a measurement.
{"step": "Ta((CH3)3CN)(N(CH3)2)3(NH2)* → Ta((CH3)3CN)(N(CH3)2)3* + NH2*", "face": "ε-TaN(10-11)", "about": "Part of a network of reactions for the thermal atomic layer deposition of TaN on itself. The slab was cut from the crystal at rev-vdW-DF2's lattice (a = 5.210, c = 2.913 Å), and is 9.2 Å thick, with its lowest 58% of atoms held and N outermost. In rev-vdW-DF2 it had the lowest surface energy of 12 endings with the film's own formula, of 4 low-index faces that aren't polar, each in its smallest cell. In rev-vdW-DF2's tests of this slab with Cl, CO and an adatom, a finer k-mesh than the energies' moved an energy of adsorption by up to 0.02 eV (0.7%), a wider cell (where the site was the same) by 0.006 eV (0.3%), and more held layers by 0.03 eV (1.1%), where the percentages are of those energies' mean size. Vibrations are taken on a rigid slab, so by the reduced mass the stretch of a bond to one of its N, other than H's, can be a quarter or more too low. The film is taken to be this form of the crystal, though it may grow in another, or be amorphous.", "method": "Plane-wave PAW DFT in our DFT code. rev-vdW-DF2 made the structures and vibrations, from starts that learned potentials proposed, and r²SCAN+rVV10, optB88-vdW and RPBE are single points on those structures. optB88-vdW is close kin to rev-vdW-DF2, so their agreement shows little, and RPBE has no dispersion, so it binds large fragments too weakly. A star marks what is adsorbed. Each fragment is alone in its cell on a clean face, where a film that grows is crowded and rough. Energies are electronic, with no zero-point energy unless they say so. The slab is Ta84N84, with its lowest 98 atoms held, in a cell of 1.96 nm² by 27.5 Å, with a dipole correction. Its k-mesh is 2×2 shifted for structures and 2×2 shifted for energies, which are extrapolated from a Gaussian smearing of 0.2 eV. Each energy had a search for lower electronic states. rev-vdW-DF2's also tested for a magnet, and the other methods have spin only where it found one. Wavenumbers are with the slab held still, so by the reduced mass the stretch of a bond to one of its atoms is too low, by up to about half where that atom is much the lighter. Reactants and products are each at their lowest found, and apart, from runs that aren't among those timed here. For a metal complex that any cycle doses, a whole silane, H2, O2, O3 and N2O, that is only among the forms in which it lands from the gas. Atoms count as bonded within 1.22 times the sum of their covalent radii plus 0.1 Å, and hollows of different stacking aren't told apart.", "search": "The learned potential PET-MAD began 18 scans and 40 guesses with the bonds half made, and refined the lowest, which it also tried at 24 other places. Another learned potential climbed from 32 copies of the lowest tops. DFT tried 1 of the lowest paths, and a lower one may exist. Moves between sites and conformers are taken to be faster than the step. One calculator jumped between all these structures, which is the likely cause of any warning on its trajectory's energy.", "known_errors": ["Against 15 barriers of small molecules on Ru, Rh, Ir and NiAl, derived from measurements (three are those of functionals that match molecular beams, one of them RPBE), the mean absolute error was 0.41 eV (46% of the mean size) in rev-vdW-DF2, 0.50 (55%) in r²SCAN+rVV10, 0.35 (39%) in optB88-vdW and 0.16 (18%) in RPBE. On average rev-vdW-DF2 put the 7 from the gas 0.56 eV (77%) too low, the 5 splittings on the surface 0.29 eV (31%) too low and the 3 recombinations 0.28 eV (22%) too high. In rev-vdW-DF2, 29 differences between them of over 0.2 eV (0.87 on average) were 58% off, and 86% had the right sign. So rev-vdW-DF2 missed our pass mark (0.2 eV and 25%, with differences under 50% off and 85% right in sign). RPBE met it. Trends between faces are barely tested. No measured case had a halogen, a precursor or a large ligand, or was on Mo or a silicide.", "In all 26 whole reactions that were checked against tabulated enthalpies (of metal halides, carbonyls and RuO₄), all four methods put the way from the gaseous precursor to the film too far uphill, by a mean 1.6 to 1.9 eV a molecule (47% to 57% of the mean size). Their spread doesn't show this error, and how it's shared among the steps is unknown.", "A random 162 steps were searched again on PET-MAD alone, about three times as hard and from another seed. In rev-vdW-DF2 its top was over 0.1 eV lower (about 14% of a typical barrier) in 24, and that much higher in 11. Only 10 of the lower ones were converged saddles that lead to the products, and those were at most 0.5 eV lower.", "As a test of the program alone, VASP made r²SCAN+rVV10 single points on the same structures for 1099 steps of smaller fragments without spin. Its barriers differed from our DFT code's by a mean 0.004 eV (0.6% of their mean size), and by at most 0.03."], "outcome": "The top is a saddle that was converged on DFT's forces, with a negative curvature along its mode. DFT relaxations from its two sides gave the structures before and after it. Those could stop at 0.05 eV/Å, so either may be a shelf and no true minimum. The Ta–N distance is already 2.83 Å in the minimum before this saddle, which is past what counts as a bond. DFT also followed that first stretch, and its top lies 0.33 eV lower in rev-vdW-DF2, though that is no converged saddle.", "top_above_the_reactants_eV": {"rev-vdW-DF2": 0.26, "r²SCAN+rVV10": 0.23, "optB88-vdW": 0.23, "RPBE": 0.42, "range": "0.19 eV, 67% of their mean size (0.03 eV without RPBE)"}, "reaction_energy_eV": {"rev-vdW-DF2": -1.11, "r²SCAN+rVV10": -1.15, "optB88-vdW": -1.22, "RPBE": -1.26, "range": "0.15 eV, 13% of their mean size (0.11 eV without RPBE)", "signs": "agree"}, "rates": {"about": "By transition-state theory, at kT/h over the highest in free energy of the top and the two sides, with no tunnelling, diffusion or count of equivalent paths. Where two fragments meet, a constant is per site, and is to be multiplied by both coverages. The adsorbate's atoms vibrate harmonically on a rigid slab, with imaginary modes and those under 50 cm⁻¹ raised to that, which understates the entropy of what is loosely bound.", "°C": [200, 300, 400], "forward": {"rev-vdW-DF2_zero_point_change_to_the_top_eV": -0.01, "rev-vdW-DF2_prefactor_over_the_top_at_300_°C_per_s": "5.8e+11", "log10_rate_constant_per_s": {"rev-vdW-DF2": [9.2, 9.6, 9.9], "r²SCAN+rVV10": [9.5, 9.9, 10.2], "optB88-vdW": [9.5, 9.9, 10.2], "RPBE": [7.5, 8.2, 8.7], "range": [2.0, 1.7, 1.5], "range_without_RPBE": [0.3, 0.3, 0.3]}}, "backward": {"rev-vdW-DF2_zero_point_change_to_the_top_eV": -0.07, "rev-vdW-DF2_prefactor_over_the_top_at_300_°C_per_s": "1.1e+12", "log10_rate_constant_per_s": {"rev-vdW-DF2": [-1.9, 0.5, 2.2], "r²SCAN+rVV10": [-1.9, 0.6, 2.3], "optB88-vdW": [-2.6, -0.1, 1.7], "RPBE": [-5.1, -2.1, 0.0], "range": [3.2, 2.7, 2.3], "range_without_RPBE": [0.7, 0.7, 0.6]}}}, "in_rev-vdW-DF2": {"apart": {"Ta((CH3)3CN)(N(CH3)2)3(NH2)*": "Ta to 1 N and 2 Ta; N to 1 Ta (×2); H to 1 Ta; N to 2 Ta", "Ta((CH3)3CN)(N(CH3)2)3*": "Ta to 4 Ta; N to 1 Ta (×2)", "NH2*": "N to 2 Ta"}, "along_the_path": {"before": {"eV_against_the_top_on_the_structures_mesh": -0.33, "parting_Ta1–N43_Å": 2.83, "bonded": "Ta to 1 N and 2 Ta; H to 1 Ta (×2); N to 1 Ta (×2); C to 1 Ta; N to 2 Ta"}, "top": {"eV_against_the_top_on_the_structures_mesh": 0.0, "parting_Ta1–N43_Å": 3.4, "bonded": "Ta to 1 N and 3 Ta; C to 1 Ta (×2); H to 1 Ta (×2); N to 1 Ta; N to 2 Ta"}, "after": {"eV_against_the_top_on_the_structures_mesh": -0.49, "parting_Ta1–N43_Å": 3.75, "bonded": "Ta to 1 N and 2 Ta; C to 1 Ta; H to 1 Ta; N to 1 Ta (×2); N to 2 Ta"}}, "at_the_top": {"bonds_to_the_slab_Å": {"Ta1–N(s)": [2.08], "Ta1–Ta(s)": [3.32, 3.57, 3.62], "C2–Ta(s)": [2.73], "H3–Ta(s)": [2.07], "N20–Ta(s)": [2.31], "C39–Ta(s)": [2.61], "H42–Ta(s)": [2.25], "N43–Ta(s)": [2.17, 2.19]}, "own_bonds_Å": {"C2–H3": 1.14, "C2–C6": 1.56, "C6–C7": 1.54, "C6–C11": 1.54, "Ta1–N15": 1.79, "C6–N15": 1.45, "Ta1–N20": 2.28, "C16–N20": 1.49, "N20–C21": 1.48, "Ta1–N29": 2.01, "C25–N29": 1.46, "N29–C30": 1.46, "Ta1–N38": 2.32, "C34–N38": 1.48, "N38–C39": 1.47}, "bader_charge_e": -0.7, "bader_charges_e": {"Ta1": 2.4, "C2": -0.08, "C6": 0.41, "C7": 0.03, "C11": 0.03, "N15": -1.19, "C16": 0.3, "N20": -1.16, "C21": 0.3, "C25": 0.33, "N29": -1.12, "C30": 0.34, "C34": 0.3, "N38": -1.14, "C39": 0.21, "N43": -1.25}, "work_function_eV": {"clean": 4.27, "with_it": 3.27}, "d_band_centre_of_the_bonded_atoms_when_clean_eV": 0.91, "largest_move_of_a_slab_atom_Å": 0.2, "wavenumbers_cm-1": "38i 45 52 63 89 98 101 118 131 135 151 167 176 181 191 201 206 210 218 221 225 242 257 265 267 273 292 300 308 320 324 340 353 363 368 372 386 388 441 449 457 495 504 531 538 545 559 560 703 748 793 881 890 896 904 930 948 997 998 1000 1028 1049 1061 1066 1077 1084 1088 1101 1116 1120 1129 1138 1170 1174 1176 1179 1225 1231 1273 1337 1356 1359 1361 1381 1383 1390 1399 1404 1405 1414 1423 1424 1426 1430 1431 1438 1439 1440 1444 1449 1451 1455 1463 1484 1506 1547 2421 2636 2861 2871 2871 2875 2880 2888 2906 2917 2931 2934 2936 2936 2940 2952 2954 2963 2974 2996 3004 3010 3017 3023 3028 3071 3076 3327 3412", "structure_Å": "Ta1 0.00 0.00 2.08; C2 -3.73 1.25 2.15; H3 -3.13 0.97 1.22; H4 -4.28 0.36 2.46; H5 -4.44 2.09 2.03; C6 -2.59 1.62 3.14; C7 -3.01 1.18 4.55; H8 -3.98 1.63 4.82; H9 -3.12 0.08 4.60; H10 -2.26 1.50 5.30; C11 -2.34 3.14 3.15; H12 -1.52 3.38 3.84; H13 -2.08 3.50 2.14; H14 -3.24 3.67 3.47; N15 -1.37 0.94 2.76; C16 -0.62 -3.08 2.72; H17 0.47 -3.13 2.80; H18 -1.02 -2.90 3.73; H19 -1.00 -4.06 2.37; N20 -1.07 -1.99 1.81; C21 -2.53 -1.95 2.02; H22 -2.99 -2.92 1.78; H23 -2.77 -1.71 3.07; H24 -2.98 -1.17 1.39; C25 0.56 -0.30 5.10; H26 1.34 0.25 5.65; H27 -0.36 0.29 5.09; H28 0.37 -1.24 5.65; N29 1.00 -0.58 3.73; C30 2.22 -1.37 3.79; H31 2.65 -1.56 2.79; H32 2.04 -2.35 4.27; H33 3.00 -0.85 4.38; C34 2.93 1.35 2.18; H35 3.66 2.12 1.88; H36 3.34 0.38 1.86; H37 2.84 1.34 3.28; N38 1.61 1.58 1.55; C39 1.19 2.91 2.00; H40 1.14 3.01 3.10; H41 0.18 3.17 1.62; H42 1.94 3.71 1.73; N43 1.38 -2.73 0.61; H44 1.36 -3.61 1.14; H45 1.94 -2.08 1.17; Ta(s) -1.28 0.66 -1.24; Ta(s) 1.98 0.16 -0.89; Ta(s) -0.46 -2.14 -0.42; N(s) 0.18 -0.21 0.03; Ta(s) -3.96 1.68 -0.54; Ta(s) 1.70 3.49 -0.49; Ta(s) 2.43 -3.12 -1.25"}}, "notes": ["Whatever has over nine atoms other than H is in a wider cell than the rest. Each energy is taken against its own cell's clean slab."], "run_times": ["a search for a fragment's poses with the learned potential PET-MAD (213 atoms): 3,074 s on 16 vCPUs (AMD EPYC).", "a search for a step's saddles with the learned potential PET-MAD (213 atoms): 3,773 s on 16 vCPUs (Intel Xeon).", "rev-vdW-DF2 search for a saddle and its ends in our DFT code, with the learned potential PET-MAD choosing the steps, 2 runs (213 atoms): 2,903 to 8,483 s each on 16 vCPUs (AMD EPYC, Intel Xeon).", "rev-vdW-DF2 relaxation of a slab in our DFT code (168 atoms): 202 s on 16 vCPUs (Intel Xeon).", "a run of our DFT code that needed more memory, 2 runs (168 to 213 atoms): 312 to 447 s each on 16 vCPUs (AMD EPYC).", "rev-vdW-DF2 single point on a slab in our DFT code, with a search for lower electronic states, 2 runs (168 to 213 atoms): 890 to 2,186 s each on 32 vCPUs (AMD EPYC, Intel Xeon).", "r²SCAN+rVV10 single point on a slab in our DFT code, with a search for lower electronic states, 2 runs (168 to 213 atoms): 1,000 to 1,050 s each on 16 vCPUs (Intel Xeon).", "optB88-vdW single point on a slab in our DFT code, with a search for lower electronic states, 2 runs (168 to 213 atoms): 304 to 496 s each on 16 vCPUs (AMD EPYC, Intel Xeon).", "RPBE single point on a slab in our DFT code, with a search for lower electronic states, 2 runs (168 to 213 atoms): 339 to 431 s each on 16 vCPUs (Intel Xeon).", "rev-vdW-DF2 single point on a slab in our DFT code, with a search for lower electronic states (168 atoms): 192 s on 16 vCPUs (AMD EPYC).", "searches for saddles and their ends with a learned potential, and not DFT (213 atoms): 52 s on one shared H100.", "rev-vdW-DF2 force constants of an adsorbate by finite differences in our DFT code, 8 runs (213 atoms): 3,062 to 12,191 s each on 16 vCPUs (AMD EPYC, Intel Xeon)."]}